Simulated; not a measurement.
{"formula": "Ba2Cu2In", "space_group": "Cmmm", "property": "optical response and colour of a metal", "method": {"name": "r²SCAN", "program": "dft", "known_error": "In our tests on 21 metals, its reflectance near 633 nm missed the measured one by 4 percentage points in the median, but by 19 to 28 in copper, TiN and AuAl₂, and in an earlier test by 38 in VN."}, "notes": ["The spectrum is that of independent particles, without local fields or spin–orbit coupling. The free electrons' damping isn't calculated, but taken as 0.1 eV. The transitions between bands are smeared by 0.1 eV, and their lifetimes, which would smooth peaks and dips, are left out.", "A reflectance is a flat surface's at normal incidence, and the colour is that of its mirror reflection in daylight. They and ε are means over polarisations. The film is free-standing and has that mean ε, and the sunlight is AM1.5G. The sphere is far smaller than the wavelength, and a value for a range is a mean over photon energy.", "r²SCAN puts the filled d bands of Cu too high, so any transitions from them begin too low, in a true metal by some tenths of an eV.", "The lowest plasmon is taken as the first energy at which ε₁ rises through zero with an ε₂ under 2, or under 5 if that zero is sharp. The strongest peak of energy loss can lie far higher. Over 8 eV ε₁ often grazes zero, so the plasmon can be many eV wide, and another zero could have counted. Its energy hasn't been tested against measurement."], "values": {"unscreened_plasma_energy_of_free_electrons_eV": 4.05, "least_unscreened_plasma_energy_over_polarisations_eV": 3.25, "polarisation_of_plasmon_and_onset": "along a", "lowest_plasmon_eV": 8.74, "interband_onset_eV": null, "reflectance_percent": {"450 nm": 51, "550 nm": 51, "633 nm": 52, "650 nm": 53}, "permittivity_at_633_nm": {"ε1": -4.1, "ε2": 12}, "interband_ε2": {"0.5 eV": 55, "0.75 eV": 40, "1 eV": 24, "1.25 eV": 16, "1.5 eV": 16, "2 eV": 11, "3 eV": 7.5, "5 eV": 3.1}, "plasmonic_quality_−ε1/ε2_at_633_nm": 0.35, "colour_CIELAB": {"L*": 77, "a*": 0, "b*": 0, "C*": 0}, "sunlight_absorbed_by_an_opaque_piece_percent": 40, "daylight_through_a_10_nm_film_percent": 36, "width_of_hyperbolic_range_eV": 0.0, "absorption_of_a_small_sphere_in_water_um2_per_um3": {"400 to 700 nm": 26, "700 to 1350 nm": 8.0}, "mean_interband_ε2_from_800_to_2500_nm": 28}, "structure": {"cell": {"a": 4.316, "b": 15.774, "c": 4.372}, "sites": [["Ba", "4i", 0, 0.1286, 0], ["Cu", "4j", 0, 0.2891, 0.5], ["In", "2c", 0.5, 0, 0.5]], "relaxed_in": "r²SCAN", "starting_structure": "a calculated one from the Alexandria database"}, "ground_state": {"method": "r²SCAN", "program": "dft", "energy_above_hull_meV_per_atom": 97, "magnetic_order": "none"}, "notes_on_the_results": {"notes": ["The free electrons' plasma energy is 4.05 eV (4.7 along a, 3.2 along b and 4.0 along c). The plasmon is given for light polarised along a, where the crystal conducts best. With the transitions between bands, the lowest plasmon lies at 8.74 eV, where that polarisation's ε₁ rises through zero and ε₂, with the free electrons' part, is 0.99.", "For light polarised along a, the ε₂ of the transitions between bands is already over 1 at 0.3 eV, the lowest energy that is looked at, so no onset is given. A clear window, in which it stays under 1 just above the plasmon, is looked for only where the plasmon lies under 5 eV.", "At 633 nm, by axis, ε is −9.0 + 15i along a, 0.07 + 10i along b and −3.4 + 11i along c. Depending on the polarisation, it reflects 64% along a, 42% along b and 51% along c, a contrast of 22 points.", "The absorption of a small sphere of it in water has no strong, clear peak between 0.5 and 5 eV, but rises to 116 μm² per μm³ by 5 eV. The sphere's plasmon needs ε₁ near −3.5 and a small ε₂.", "From 2.71 eV to 3.00 eV, ε₁ is negative for one polarisation and positive for another, and that is the widest of several such stretches. But to count as hyperbolic it has to be larger in size than ε₂ in both, and no such range is 0.05 eV wide. Within that stretch it comes nearest at 2.84 eV, where ε is −5.3 + 6.7i along a, −5.3 + 8.4i along b and 0.97 + 7.5i along c."]}, "run_times": {"this_property": ["r²SCAN single point with independent-particle optics (5 atoms, 400 k-points, 100-point k-mesh for the optics, 88 bands, k·p interpolation between the k-points): 50 s on 4 vCPUs (AMD EPYC)."]}}